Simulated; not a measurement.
{"formula": "Hf2Sb", "space_group": "I4/mmm", "property": "relaxed structure and formation energy", "method": {"name": "r²SCAN", "program": "dft", "known_error": "On compounds other than oxides and halides in our tests, it missed measured formation enthalpies by 0.06 eV per atom and volumes by 1.6% on average. Its competing phases and elements may have used any of our builds. Put on one zero, their energies agreed within 0.13 meV per atom in nine of ten, but about one magnetic run in fifty ended in another state."}, "notes": ["A learned potential took the relaxation's first steps, and DFT finished it. No distortion of lower symmetry was looked for, except any that an order of spins or orbitals brings, so the crystal may be unstable against one.", "The values with spin–orbit coupling rest on a further run, with no atom moved and the spins started along c. All the others leave it out.", "The hull is built from a list of measured and predicted phases of these elements, in the same method. Most of those were relaxed by a learned potential and then loosely by DFT, which in a few left the potential's cell as it was.", "In our tests the cohesive energies of 22 transition metals missed by 0.4 eV per atom on average, and a compound carries its elements' errors in proportion.", "The states at the Fermi level are averaged over about 0.1 eV.", "The formation energy is relative to hcp Hf and rhombohedral Sb."], "caution": "Some of these results are doubtful; see the notes after them.", "structure": {"cell": {"a": 3.698, "c": 9.509}, "sites": [["Hf", "4e", 0, 0, 0.3379], ["Sb", "2a", 0, 0, 0]], "relaxed_in": "r²SCAN", "before_relaxation": {"source": "a calculated one from the Alexandria database", "space_group": "I4/mmm", "cell": {"a": 3.703, "c": 9.576}, "sites": [["Hf", "4e", 0, 0, 0.3372], ["Sb", "2a", 0, 0, 0]]}}, "values": {"formation_energy_eV_per_atom": -0.456, "energy_above_hull_meV_per_atom": 68, "cohesive_energy_eV_per_atom": 5.55, "band_gap_eV": 0.0, "states_at_fermi_level_per_eV_per_atom": 0.49, "unenhanced_sommerfeld_coefficient_mJ_per_K2_per_mol_of_atoms": 1.16, "density_g_per_cm3": 12.23, "volume_Å3_per_atom": 21.68, "magnetic_order": "antiferromagnetic", "kind_of_order_is_decided_in_this_method": true, "net_moment_μB_per_formula_unit": 0.0, "formation_energy_with_spin_orbit_eV_per_atom": -0.459, "band_gap_with_spin_orbit_eV": 0.0, "states_at_fermi_level_with_spin_orbit_per_eV_per_atom": 0.5, "dimensions_of_bonding": 3, "is_polar": false, "nearest_neighbours_Å": {"Hf–Sb": 3.04}, "neighbours": {"Hf": "5 Sb (4 at 3.04 and 1 at 3.21 Å) and 9 Hf (1 at 3.08, 4 at 3.10 and 4 at 3.70 Å)", "Sb": "10 Hf (8 at 3.04 and 2 at 3.21 Å)"}, "shortest_distances_of_other_pairs_Å": {"Sb–Sb": 3.7}, "lowest_mixture_of_other_formulas": [{"formula": "Hf5Sb3", "space_group": "I4/mcm", "share_of_atoms": 0.667, "formation_energy_eV_per_atom": -0.557, "structure_is_by_analogy": true}, {"formula": "Hf3Sb", "space_group": "I-4", "share_of_atoms": 0.333, "formation_energy_eV_per_atom": -0.439, "structure_is_from": "the Materials Project"}], "energy_above_that_mixture_meV_per_atom": 61}, "notes_on_the_results": {"notes": ["The crystal lies 68 meV per atom above another structure of this formula, one built by analogy with a form of Hf₂As, in space group Pnnm. That structure has a formation energy of −0.524 eV per atom and 22.4 Å³ per atom, and is listed with 36 atoms in its primitive cell. On its own mesh of k-points, that structure's gap is zero in r²SCAN.", "Only some starts reach its moments, and DFT often gives such a metal moments that the real one lacks, so this one's may not be real."]}, "run_times": {"relaxation_and_ground_state": ["The learned potential PET-MAD, first guess at the structure, which DFT may not use (3 atoms): 12 s on 4 vCPUs (Intel Xeon).", "r²SCAN single point, 10 runs: from 7 s (3 atoms, 147 k-points, spin-polarised) to 26 s (6 atoms, 400 k-points, spin-polarised, light settings) on 4 vCPUs (Intel Xeon), summing to 2.6 min.", "r²SCAN single point, 3 runs (6 atoms, spin-polarised): from 7 s (400 k-points, light settings) to 29 s (1,944 k-points) on 16 vCPUs, summing to 51 s.", "r²SCAN relaxation (3 atoms, 576 k-points, spin-polarised, 4 steps): 17 s on 4 vCPUs (Intel Xeon).", "r²SCAN relaxation, 3 runs: from 9 s (3 atoms, 3,888 k-points, 5 steps) to 37 s (3 atoms, 3,888 k-points, spin-polarised, 6 steps) on 16 vCPUs, summing to 61 s.", "r²SCAN single point with band energies (6 atoms, 1,944 k-points, bands at 164 k-points, spin-polarised): 22 s on 16 vCPUs (Intel Xeon).", "r²SCAN single point with density of states (6 atoms, 128 k-points, 1,024-point k-mesh for the density of states, spin-polarised): 25 s on 4 vCPUs (Intel Xeon).", "r²SCAN+SOC single point with density of states (6 atoms, 128 k-points, 1,024-point k-mesh for the density of states): 40 s on 16 vCPUs (Intel Xeon).", "Together these used 60 vCPU-minutes."]}}